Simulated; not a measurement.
{"formula": "Nb6C5", "space_group": "C2/m", "property": "dilute substitutional solute", "of": {"solute": "Sn"}, "method": {"name": "r²SCAN supercell, relaxed in a fixed cell and corrected for its strain", "program": "dft", "known_error": "In pure non-magnetic metals, plain r²SCAN missed 22 measured heats of solution by 0.13 eV on average and up to 0.5, 32 changes of volume by 0.6 Å³ and up to 3.8, with transition metals' the worst, and 18 bindings with a vacancy by 0.07 eV and up to 0.2, and all three heats at saturation were 0.3 to 0.7 eV too high; no compound was checked."}, "notes": ["One atom of Sn took the place of one of Nb or C in a supercell of 66 atoms that repeats every 9.5 Å, and the atoms were relaxed in the fixed cell. Each of five unlike sites was calculated.", "An element's sites are numbered in the order in which the structure lists them."], "caution": "Some of these results are doubtful; see the notes after them.", "structure": {"cell": {"a": 5.491, "b": 9.49, "c": 5.48, "beta": 109.68}, "sites": [["Nb", "4i", 0.2356, 0, 0.7645], ["Nb", "8j", 0.2405, 0.1766, 0.2465], ["C", "2a", 0, 0, 0], ["C", "4g", 0, 0.3331, 0], ["C", "4h", 0, 0.1647, 0.5]], "relaxed_in": "r²SCAN", "starting_structure": "a measured one from the Crystallography Open Database"}, "values": {"replaces": "Nb", "site": ["Nb", "4i", 0.2356, 0, 0.7645], "heat_of_solution_from_its_element_eV": 4.14, "chemical_potential_of_the_replaced_atom_for_that_heat_from_its_element_eV": -1.28, "heat_of_solution_at_saturation_eV": 4.14, "change_of_volume_Å3_per_solute_atom": 2.2}, "ground_state": {"method": "r²SCAN", "program": "dft", "energy_above_hull_meV_per_atom": 0, "magnetic_order": "none"}, "notes_on_the_results": {"notes": ["Its heat of solution on Nb1 is 4.14 eV, counted from grey Sn (space group Fd-3m). That is for the growth of the host that favours the solute most, with a chemical potential, counted from the element at 0 K, of −1.28 eV for Nb, in equilibrium with elemental C. The heat would be 4.15 eV on Nb2, 5.94 eV on C1, 6.01 eV on C2 and 6.57 eV on C3, in the growth that favours each. So those differences needn't be site preferences. The Sn prefers the site of Nb1 to that of C1 by 2.99 eV where the host is grown poorest in Nb, and the site of Nb1 to that of C1 by 0.81 eV where it is poorest in C. None of the compounds of Sn that were calculated would form first in that growth, so the heat at saturation is the same. The higher the heat at saturation, the less dissolves. r²SCAN puts grey tin about 0.1 eV too low beside the metal, which raises a heat that is counted from it.", "With the Sn on Nb1, relaxing moves the nearest atoms: 5 C by 0.03 Å outwards on average. The Sn ends 0.42 Å off the site, and as nearest neighbours has 5 C at 2.30 to 2.49 Å. By the cell's stress and the host's bulk modulus, each atom of Sn would swell the crystal by 2.2 Å³, or 18% of a mean atom's volume. This state has no moments, and no run started with one on the solute.", "On Nb2 the Sn would change the volume by +3.0 Å³, and has 5 C at 2.30 to 2.58 Å. On C1 it would change the volume by +17.8 Å³, and has 6 Nb at 2.52 to 2.58 Å and 2 C at 3.02 Å. On C2 it would change the volume by +17.9 Å³, and has 6 Nb at 2.53 Å. On C3 it would change the volume by +20.3 Å³, and has 6 Nb at 2.50 to 2.53 Å.", "No site between the atoms was calculated. Each cell was relaxed again after the Sn had been pushed 0.3 Å off its place, so that no symmetry could hold it. That lowered the cell's energy by 0.03 eV for the lone Sn on C1, and the results above are for that form. A lower form may still have been missed. Zero-point motion and the entropy of vibrations are left out."]}, "run_times": {"this_property": ["Choice of a supercell: 2 s on 16 vCPUs (AMD EPYC).", "r²SCAN single point, 15 runs: from 12 s (11 atoms, 1,080 k-points) to 4.3 min (66 atoms, 180 k-points) on 16 vCPUs (AMD EPYC), summing to 24 min.", "r²SCAN relaxation in a fixed cell, 16 runs (66 atoms, 3×3×3 k-mesh): from 27 s (5 steps) to 86 s (6 steps) on 16 vCPUs (AMD EPYC), summing to 16 min.", "Together these used 11 vCPU-hours.", "Its runs, timed or not, include those on the perfect crystal, but not any shared ones behind its elements' energies and its competing phases."]}}